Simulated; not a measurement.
{"formula": "Sr4PdAu2", "space_group": "Cm", "property": "orbital make-up of the electronic states", "method": {"name": "r²SCAN, with Löwdin's projections of the states", "program": "our DFT code", "known_error": "In our tests on 61 crystals, our DFT code and VASP agreed within 0.05 eV on a centre and 1 point on a share nine times in ten, but another choice of orbitals often changes a share by 10 to 60% of itself, and typically moves a centre by 0.1 eV, or by 0.3 for an early metal's d and 0.7 for a metal's p."}, "notes": ["Our DFT code projects the states on free atoms' orbitals, made orthogonal by Löwdin's method, and our own script averages over energy, so counts and shares are approximate.", "A shell's centre is the mean energy of the middle 80% of its filled states, over all its element's atoms, and its marks are the means around their 10% and 90% points. Its count includes its share of the bonds, so a formally empty shell has one too.", "Energies are from the Fermi level, and states are counted down to −12 eV. A shell may have gaps between its marks, so its centre is a mean and needn't be a level. Weight in a distant band can pull a mark far out, and the centre too.", "Densities of states are of both spins, and are converged to about 5%, except beside narrow peaks and in dips. Those at the Fermi level are averaged over about 0.1 eV, so beside a steep edge they take in its tail.", "The rest of the states lies in shells that aren't named, such as most elements' outer s, or in no orbital, as between the atoms. Most metals' empty p shells aren't projected on, so their neighbours' counts and shares take in part of that weight.", "The empty d shell of Sr is projected on for the shares, and not for the counts.", "The d shell of Sr is wide enough to take in part of the neighbours' states, so its weight at the Fermi level can be too high.", "These states are calculated without spin–orbit coupling, which would split Au 5d."], "structure": {"cell": {"a": 12.304, "b": 9.455, "c": 8.303, "beta": 109.11}, "sites": [["Sr", "2a", 0, 0, 0], ["Sr", "2a", 0.0074, 0, 0.5096], ["Sr", "2a", 0.4963, 0, 0.0036], ["Sr", "2a", 0.5051, 0, 0.504], ["Sr", "4b", 0.2266, 0.2447, 0.8677], ["Sr", "4b", 0.2419, 0.2419, 0.3663], ["Pd", "2a", 0.2791, 0, 0.1406], ["Pd", "2a", 0.2931, 0, 0.6474], ["Au", "2a", 0.7841, 0, 0.6401], ["Au", "2a", 0.7844, 0, 0.1462], ["Au", "4b", 0.4445, 0.2473, 0.7248]], "relaxed_in": "r²SCAN", "starting_structure": "a calculated one from the Alexandria database"}, "values": {"filled_shells": {"Pd 4d": {"electrons_per_atom": 9.7, "centre_eV": -2.64, "lower_mark_eV": -3.1, "upper_mark_eV": -2.3}, "Au 5d": {"electrons_per_atom": 9.9, "centre_eV": -4.78, "lower_mark_eV": -5.2, "upper_mark_eV": -4.2}}, "states_at_the_fermi_level_per_eV_per_atom": 0.56, "mean_states_per_eV_per_atom_in_ranges_from_the_fermi_level": {"−1.5 to 0 eV": 0.38, "−0.3 to 0 eV": 0.46, "0 to 0.3 eV": 0.63, "0 to 1.5 eV": 0.78}, "shares_at_the_fermi_level_percent": {"Sr 4d": 59, "Pd 4d": 2, "Au 5d": 2, "the rest": 37}, "states_at_the_fermi_level_per_eV_per_atom_of_its_element": {"Sr 4d": 0.58, "Pd 4d": 0.078, "Au 5d": 0.033}}, "ground_state": {"method": "r²SCAN", "program": "our DFT code", "energy_above_hull_meV_per_atom": 27, "magnetic_order": "none"}, "notes_on_the_results": {"notes": ["Within 1.5 eV of the Fermi level the density of states, per eV and atom and averaged over about 0.1 eV, is highest (1.08) at +1.00 eV. Within 1.5 eV of the Fermi level it is lowest (0.15) at −1.45 eV."]}, "run_times": {"this_property": ["Our DFT code, r²SCAN single point with density of states, 2 runs (14 atoms, 5×5×5 k-mesh, 9×9×9 k-mesh for the density of states): 1.7 to 4.7 min each on 16 vCPUs.", "Of these, the runs added for the analysis of the shells (methods run: r²SCAN) used 28 vCPU-minutes.", "Of these, the runs added for the analysis of the Fermi level (methods run: r²SCAN) used 75 vCPU-minutes.", "A calculation may also rest on runs that weren't added for it."]}}